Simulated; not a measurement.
{"title": "A matched pair for the selective deposition of HfO₂: Hf(NMe₂)₄, with AcOH as the inhibitor, on W(110) and on SiOCH", "precursor": "Hf(NMe₂)₄ [tetrakis(dimethylamido)hafnium]", "inhibitor": "AcOH [acetic acid]", "co-reactant": "H₂O [water]", "series": ["Selective deposition: Hf(NMe₂)₄ [tetrakis(dimethylamido)hafnium], after each inhibitor, on two surfaces. The first is bare W(110), and the second is methylated amorphous SiO₂ (a model of SiOCH), with 2.8 Si–CH₃ and 1.4 OH per nm²", "Selective deposition: Hf(NMe₂)₄ [tetrakis(dimethylamido)hafnium], after AcOH [acetic acid], on two surfaces. The first is bare W(110), and the second is each member in turn"], "method": "Plane-wave PAW DFT, on periodic slabs. Learned potentials quenched any glass and proposed the poses and paths, and r²SCAN+rVV10 refined the lowest, so it gives the structures, bond lengths and charges. The other functionals' energies are single points on those structures, with hybrids only where the slab has a gap. A lower pose or path may exist, and only a few sorts of first reaction were searched. On a layer those were up to three sorts at what is left of the surface, and one attack on the inhibitor.", "known_errors": "Such calculations failed our test of whether they predict a measured selectivity. A kinetic rule, which we fixed beforehand, turned their energies into a call of growth on one surface, on the other, or with no selectivity. It was right for 22 of 50 published cases (44%), where always saying “no selectivity” is right for 25. Of the 25 selective cases it got 6 and had 3 backwards, and it called 9 of the other 25 selective. Where all the functionals agreed it was right for 19 of 38. On 24 further cases it got 11, as does that same guess. This tests the slabs, the energies and that rule together, and says nothing of any one energy's accuracy. The simpler comparisons of rates that are given here weren't tested themselves, and neither they nor the methods' agreement should be read as a forecast of whether or where a film grows. Each surface is one small, ideal patch, which is taken to stay as it is. A rate is that of the most reactive site that was found, however scarce, so a face with few such sites can seem as reactive as one with many. Steps, grain boundaries, dirt, later reactions, the precursor's decomposition in the gas and the growth of nuclei are left out, so a ratio of first steps' rates isn't a film's selectivity. This method's transition states missed our check against measurements: r²SCAN+rVV10 put 18 of 19, mostly of small molecules on silicon and metals, lower against the gas than experiments do, and was off by 0.38 eV on average (76% of their mean size, or 3.7 decades in a rate at 250 °C), and rev-vdW-DF2 by 0.30 eV (59%). A second check judged r²SCAN+rVV10's mean errors by pass marks that we fixed beforehand. Its measurements are mostly of small molecules, and its desorptions mostly of weakly bound ones, near 200 K. The 55 free-energy barriers to desorption from metals were 22% off, mostly too high, which passes, but is no better than guessing one value for all (rev-vdW-DF2 was 30% off, mostly too low, and misses). Without Au and Ag r²SCAN+rVV10's error is 32%, which would miss. The 31 on bare oxides and graphite were 18% off, which passes (rev-vdW-DF2 was 29% off, and misses). The 20 prefactors of desorption were 1.5 decades off, mostly too high, which only just passes, but is no better than guessing one value for all. The 16 free-energy barriers to a first reaction on metals were 26% off, mostly too low, which misses (rev-vdW-DF2 was 26% off, mostly too low, and misses). The 14 free-energy barriers to a layer's decomposition on metals were 51% off, mostly too high, which misses, and is no better than guessing one value for all (rev-vdW-DF2 was 50% off, and misses). The worst was four times too high, in a perfect layer that left its fragments no free site, and 3 more layers gave no value. The 10 chances that a precursor reacts at a collision were 4.2 decades off, too high in 8, which misses, and is no better than guessing one value for all (rev-vdW-DF2 was 4.0 decades off, too high in 8, and misses). About half of those references are our estimates from the dose that saturates a face, whereas the calculation is for its best site. The 12 chances that H₂ or CH₄ reacts at a collision with a metal were 1.6 decades off, too high in 12, which passes (rev-vdW-DF2 was 1.0 decades off, too high in 10, and passes). The 43 full layers' densities were 27% off, which misses. On metals the outcome was right for 42 of 43 molecules that react on heating, and 18 of 27 that leave whole, which misses. Another 5 of its slowest cases hadn't ended. No rate was checked for a precursor of Mo, Ru or Hf, on a native oxide, or for any precursor on a layer. The SiOCH slab may not be in its lowest form. ", "definitions": "Energies are electronic ones, in eV, with no zero-point term. A binding energy, a top and a reaction energy count from the surface and the molecule apart, and are negative where they lie lower. A reaction's top is its highest saddle, or what stands in for one, and its products may lie higher still. Its barrier is that top above the whole molecule's bound state, as it's given. No barrier was searched between that state and the gas or a path's start, so the desorption barrier is taken as the binding's size. A reaction's values are those of the site where its path was followed, and its product may lie lower at another. A table of the fastest reaction's rates takes each method's own fastest at each temperature. But on a layer each reaction's way in from the gas was followed too, and gives the top where it's the harder step. A layer's loss counts from the intact layer, with any co-reactant apart. It's that of one of the better-held molecules, so a weaker one may go sooner, and the last ones later. A method that has no value for it is given r²SCAN+rVV10's in the fates. Those and the uptakes are a freshly dosed layer's, before any co-reactant. A star marks what is bound to the surface, and ·H a molecule or ligand that has taken up a hydrogen.", "rates": {"about": "Rates are by transition-state theory, from each named method's energies on r²SCAN+rVV10's structures, with a value for each temperature. The spread is the range of the methods' logarithms. rev-vdW-DF2 and optB88-vdW are close kin, so their agreement shows little. Gases are ideal, with their translation, rigid rotation, symmetry number and spin. Calculated vibrations are r²SCAN+rVV10's harmonic ones, of the whole molecule and of the surface's light atoms that it engages. A small imaginary one counts as real, and any under 50 cm⁻¹ is raised to that. Estimated vibrations come from a rule of ours, which turns a gas's rigid motions into soft vibrations and is fitted to calculated ones, so their prefactors are only typical ones. On 919 calculated states, most of them outside that fit, it misses the free energy's thermal part by 12% on average (about 13-fold in a rate at 280 °C), and by far more with bulky ligands, so it's shifted to match a like calculated state where there is one. For a bulky precursor that is bonded or reacting on an insulator's layer, that shift instead comes from fits of ours to how tightly its structure is held, made on about 4,000 calculated states. With each face left out in turn, they miss those states' thermal part by 5% on average (about threefold in a rate at 250 °C). They're less sure in the most crowded states, and at a top that is no saddle. On a conductor's layer the same fits are used, and are less sure, since they were made on insulators. They're corrected there by half of their mean miss on the clean face, for that precursor or else for others. Every site is taken to cover 0.2 nm², to match the calculated one, to ignore its neighbours and to trap each molecule that strikes it while it's empty. Desorption follows from that by detailed balance. “At once” marks a constant over kT/h, about 10¹³ s⁻¹, where this theory fails and no spread is given. A reaction's rate is how fast an unreacted site is converted for good, if that were its only reaction. A product can fall back until its by-product leaves, or until a further step uses it up, which is assumed to take a second. Only the time that a site spends unreacted is counted, so a rate can exceed that step's. A reaction with no barrier, whose product lies below the bound molecule, is taken straight from the gas, with no wait as that molecule, so its rate is an upper limit. A layer's group that leaves as a molecule counts as lost only once it's in the gas. An H atom that splits off an arriving molecule on a metal is assumed not to return. The rate includes the wait for a molecule, so it can't exceed the collisions, and methods that all reach that limit may still differ on the barrier. Tunnelling, other conformers and a weakly bound molecule's free gliding are left out, so the spread isn't the whole error. These are single steps on an ideal face, and not rates of growth.", "celsius": [150, 250, 350], "pressures_Pa": {"precursor": 10, "inhibitor": 100, "co-reactant": 100}}, "surfaces": {"W(110)": {"is": "bare W(110)", "work_function_eV": {"r²SCAN+rVV10": 4.99}}, "SiOCH": {"is": "methylated amorphous SiO₂ (a model of SiOCH), with 2.8 Si–CH₃ and 1.4 OH per nm²", "note": "This is one patch of 1.5 nm² of one glass, whose sites differ from each other and from other patches'. It has strained small rings, and hollows about 5 Å deep. Its methyls are all on top, where a real low-k film also has them inside, and often pores.", "slab's_band_edges_from_the_vacuum_eV": {"r²SCAN+rVV10": {"highest_filled": -7.73, "lowest_empty": -1.43}, "HSE06-D3(BJ)": {"highest_filled": -8.57, "lowest_empty": -1.24}}}}, "precursor_on_the_clean_surfaces": {"W(110)": {"whole_molecule": {"held_by": "3 bonds between its Hf and the face's W and 3 bonds between its N and the face's W", "shortest_distances_Å": {"its Hf to the face's W": 2.97, "its N to the face's W": 2.3}, "its_most_stretched_bond": "Hf–N, by 7%", "bader_charge_of_the_bound_molecule_e": -0.37, "binding_energy_eV": {"r²SCAN+rVV10": -4.02, "rev-vdW-DF2": -3.41, "optB88-vdW": -3.36, "spread": "0.66 eV (16%)"}, "vibrations": "calculated", "desorption": {"log10_prefactor_per_second_at_250_C": 23.8, "log10_rate_constant_per_second": {"r²SCAN+rVV10": [-23.7, -14.6, -8.5], "rev-vdW-DF2": [-16.6, -8.8, -3.6], "optB88-vdW": [-15.9, -8.3, -3.2], "spread": [7.8, 6.3, 5.3]}}}, "fastest_reaction_by_r²SCAN+rVV10_at_250_C": {"equation": "Hf(NMe₂)₄ → C₈H₂₃HfN₄* + H*, by C–H scission", "sort": "scission of one of its C–H bonds", "lengths_at_its_top_Å": {"C–H, parting": 1.48}, "bader_charge_of_the_gas's_atoms_at_its_end_e": -1.24, "reaction_energy_eV": {"r²SCAN+rVV10": -4.89, "rev-vdW-DF2": -4.13, "optB88-vdW": -3.96, "spread": "0.93 eV (19%)"}, "vibrations": "calculated", "log10_prefactor_per_second_at_250_C": 13.2}, "other_reactions": [{"equation": "Hf(NMe₂)₄ → Hf(NMe₂)₃* + NMe₂*", "doubts": ["Some of these results are doubtful; see the notes after them."], "r²SCAN+rVV10": {"reaction_energy_eV": -4.24}, "notes_on_the_results": {"doubts": ["At 250 °C its product mostly falls back.", "One of its bonds parts where no saddle was located, so its saddle is that of another stage."]}}]}, "SiOCH": {"cell": "1.45 nm², 109 atoms before the gas, 1×1 k-points and 540 eV", "whole_molecule": {"held_by": "1 bond between its Hf and the face's O and 1 bond between its N and the face's Si", "shortest_distances_Å": {"its Hf to the face's O": 2.18, "its N to the face's Si": 1.95}, "its_most_stretched_bond": "Hf–N, by 14%", "bader_charge_of_the_bound_molecule_e": 0.03, "binding_energy_eV": {"r²SCAN+rVV10": -1.24, "rev-vdW-DF2": -1.01, "optB88-vdW": -1.37, "HSE06-D3(BJ)": -1.23, "ωB97M-V": -1.37, "spread": "0.36 eV (29%)"}, "vibrations": "calculated", "desorption": {"log10_prefactor_per_second_at_250_C": 22.2, "log10_rate_constant_per_second": {"r²SCAN+rVV10": [9.4, 11.9, "at once"], "rev-vdW-DF2": [12.1, "at once", "at once"], "optB88-vdW": [7.8, 10.5, 12.4], "HSE06-D3(BJ)": [9.4, 11.9, "at once"], "ωB97M-V": [7.8, 10.6, 12.5], "spread": [4.3, null, null]}}}, "fastest_reaction_by_r²SCAN+rVV10_at_250_C": {"equation": "O–H* + Hf(NMe₂)₄ → O–Hf(NMe₂)₃* + HNMe₂", "doubts": ["Some of these results are doubtful; see the notes after them."], "sort": "exchange of its NMe₂ with the face's O–H", "reaction_energy_with_the_by_product_in_the_gas_eV": {"r²SCAN+rVV10": -1.59, "rev-vdW-DF2": -1.5, "optB88-vdW": -1.76, "HSE06-D3(BJ)": -1.75, "ωB97M-V": -1.67, "spread": "0.26 eV (16%)"}, "desorption_barrier_of_the_by_product_eV": {"r²SCAN+rVV10": 0.82, "rev-vdW-DF2": 0.71, "optB88-vdW": 0.85, "HSE06-D3(BJ)": 0.75, "ωB97M-V": 0.87, "spread": "0.16 eV (20%)"}, "vibrations": "calculated", "notes_on_the_results": {"doubts": ["No barrier was found on the path to its product, so its rate is an upper limit."]}}}}, "inhibitor_on_the_clean_surfaces": {"W(110)": {"doubts": ["Some of these results are doubtful; see the notes after them."], "whole_molecule": {"held_by": "1 bond between its C and the face's W and 3 bonds between its O and the face's W", "shortest_distances_Å": {"its C to the face's W": 2.2, "its O to the face's W": 2.11}, "its_most_stretched_bond": "C–O, by 21%", "bader_charge_of_the_bound_molecule_e": -1.06, "binding_energy_eV": {"r²SCAN+rVV10": -2.12, "rev-vdW-DF2": -1.82, "optB88-vdW": -1.83, "spread": "0.30 eV (14%)"}, "vibrations": "calculated", "desorption": {"log10_prefactor_per_second_at_250_C": 18.9, "log10_rate_constant_per_second": {"r²SCAN+rVV10": [-5.9, -1.2, 2.0], "rev-vdW-DF2": [-2.4, 1.7, 4.5], "optB88-vdW": [-2.5, 1.6, 4.4], "spread": [3.5, 2.9, 2.5]}}}, "fastest_reaction_by_r²SCAN+rVV10_at_250_C": {"equation": "AcOH → OAc* + H*, by O–H scission", "sort": "scission of its O–H bond", "lengths_at_its_top_Å": {"O–H, parting": 1.28}, "bader_charge_of_the_gas's_atoms_at_its_end_e": -1.18, "vibrations": "calculated and estimated", "log10_prefactor_per_second_at_250_C": 15.1}, "other_reactions": [{"equation": "AcOH → C₂H₃O₂* + H*, by C–H scission", "doubts": ["Some of these results are doubtful; see the notes after them."], "notes_on_the_results": {"doubts": ["Its reaction energy is that of a lower form of the product, to which no way was calculated."]}}], "notes_on_the_results": {"doubts": ["The bound molecule has a bond far longer than in the gas (C–O, by 21%), so it's only loosely called whole."]}}, "SiOCH": {"cell": "1.45 nm², 109 atoms before the gas, 1×1 k-points and 540 eV", "doubts": ["Some of these results are doubtful; see the notes after them."], "whole_molecule": {"held_by": "1 hydrogen bond between its O and the face's H and 1 hydrogen bond between its H and the face's O", "shortest_distances_Å": {"its O to the face's H": 1.76, "its H to the face's O": 1.98}, "bader_charge_of_the_bound_molecule_e": 0.01, "binding_energy_eV": {"r²SCAN+rVV10": -0.85, "rev-vdW-DF2": -0.79, "optB88-vdW": -0.95, "HSE06-D3(BJ)": -0.86, "ωB97M-V": -0.85, "spread": "0.16 eV (19%)"}, "vibrations": "calculated", "desorption": {"log10_prefactor_per_second_at_250_C": 17.1, "log10_rate_constant_per_second": {"r²SCAN+rVV10": [8.2, 9.9, 11.1], "rev-vdW-DF2": [8.9, 10.5, 11.5], "optB88-vdW": [7.0, 8.9, 10.2], "HSE06-D3(BJ)": [8.1, 9.9, 11.0], "ωB97M-V": [8.2, 9.9, 11.1], "spread": [1.9, 1.6, 1.3]}}}, "fastest_reaction_by_r²SCAN+rVV10_at_250_C": {"equation": "OH* + AcOH → OAc* + H₂O", "sort": "condensation of its O–H with the face's O–H group", "lengths_at_its_top_Å": {"O–H, parting": 1.18, "Si–O, parting": 1.8, "H–O, forming": 1.21, "Si–O, forming": 1.83}, "reaction_energy_with_the_by_product_in_the_gas_eV": {"r²SCAN+rVV10": 0.08, "rev-vdW-DF2": 0.09, "optB88-vdW": 0.02, "HSE06-D3(BJ)": 0.06, "ωB97M-V": 0.04, "spread": "0.07 eV"}, "desorption_barrier_of_the_by_product_eV": {"r²SCAN+rVV10": 0.4, "rev-vdW-DF2": 0.36, "optB88-vdW": 0.4, "HSE06-D3(BJ)": 0.39, "ωB97M-V": 0.37, "spread": "0.04 eV (10%)"}, "vibrations": "calculated", "log10_prefactor_per_second_at_250_C": 11.6}, "other_reactions": [{"equation": "AcOH → OAc* + H*, by O–H scission, opening one of the face's Si–O bonds", "notes_on_the_results": {"doubts": ["At 250 °C its product mostly falls back."]}}], "notes_on_the_results": {"doubts": ["The search for poses also met a reacted state (AcOH → C₂H₄O₂(CH₃)*, with what it took from the face in brackets) at about -1.0 eV in r²SCAN+rVV10, below the bound molecule and every product on the surface that is given. No path to it is given, so the molecule may be held more firmly than these values and rates suggest."]}}}, "inhibitor_layers": {"W(110)": {"molecules_in_the_cell": 11, "molecules_per_nm2": 7.4, "height_Å": 4.7, "bonds_to_the_face": {"O–W": {"for_each_molecule": 1.9, "mean_Å": 2.08}}, "share_of_the_face_hidden_from_above": 0.98, "widest_opening_from_above_Å": 0.5, "widest_opening_with_one_missing_Å": 0.9, "energy_of_adding_the_first_eV": {"r²SCAN+rVV10": -2.27, "rev-vdW-DF2": -2.1, "optB88-vdW": -2.2, "spread": "0.17 eV (7%)"}, "loss_by_heat": {"equation": "C₂H₃O₂* → C₂H₃O* + O*", "doubts": ["An acid's layer on a metal may also decompose by C–H scission, which wasn't searched, and so may go far sooner than this.", "Some of these results are doubtful; see the notes after them."], "reaction_energy_eV": {"r²SCAN+rVV10": 2.0, "rev-vdW-DF2": 1.94, "optB88-vdW": 1.96, "spread": "0.06 eV (3%)"}, "vibrations": "calculated and estimated", "log10_rate_of_crossing_its_top_per_molecule_per_second": {"r²SCAN+rVV10": [-12.4, -7.5, -4.1], "rev-vdW-DF2": [-11.5, -6.8, -3.5], "optB88-vdW": [-12.0, -7.2, -3.9], "spread": [0.9, 0.7, 0.6]}, "notes_on_the_results": {"doubts": ["By r²SCAN+rVV10 at 250 °C its product mostly falls back, so its rate of crossing is an upper limit on its decomposing by this path.", "In C₂H₃O₂* → C₂H₃O* + O* nothing was followed to the gas. Its products lie where the path ended, which may be far above their lowest places. So the molecule may decompose nearly as fast as it crosses that top.", "The layer is crowded, in that its weakest molecule gains 1.5 eV less than a lone one in r²SCAN+rVV10. Any one molecule's loss can relieve that, so a fast loss may only thin the layer."]}}, "loss_by_H₂O": {"equation": "C₂H₃O₂* + H₂O → AcOH + OH*", "doubts": ["Some of these results are doubtful; see the notes after them."], "reaction_energy_with_the_by_product_in_the_gas_eV": {"r²SCAN+rVV10": 1.15, "optB88-vdW": 1.14}, "the_same_with_the_product_settled_to_a_lower_form_which_the_rates_do_not_use_eV": {"r²SCAN+rVV10": 0.74, "rev-vdW-DF2": 0.55, "optB88-vdW": 0.64, "spread": "0.19 eV (26%)"}, "vibrations": "calculated", "log10_rate_per_molecule_per_second": {"r²SCAN+rVV10": [-23.5, -18.8, -15.6], "rev-vdW-DF2": [-25.2, -20.2, -16.8], "optB88-vdW": [-25.2, -20.1, -16.7], "spread": [1.7, 1.4, 1.2]}, "notes_on_the_results": {"doubts": ["Its saddle is DFT's version of a proposed path's top, and wasn't joined to the reactants and the product, so a higher one may lie on the way.", "The layer is crowded, in that its weakest molecule gains 1.5 eV less than a lone one in r²SCAN+rVV10. Any one molecule's loss can relieve that, so a fast loss may only thin the layer."]}}}, "SiOCH": {"form": "a layer of C₂H₃O₂ from AcOH, held by O–Si bonds, in place of some of the face's OH (AcOH + OH* → C₂H₃O₂* + H₂O)", "doubts": ["Some of these results are doubtful; see the notes after them."], "molecules_in_the_cell": 1, "molecules_per_nm2": 0.7, "height_Å": 2.2, "bonds_to_the_face": {"O–Si": {"for_each_molecule": 1.0, "mean_Å": 1.66}}, "share_of_the_face_hidden_from_above": 0.12, "widest_opening_from_above_Å": 12.2, "face's_protons_left_in_the_cell": {"O–H": 1}, "energy_of_adding_the_first_eV": {"r²SCAN+rVV10": 0.01, "rev-vdW-DF2": 0.06, "optB88-vdW": -0.03, "HSE06-D3(BJ)": 0.01, "ωB97M-V": -0.04, "spread": "0.10 eV"}, "notes_on_the_results": {"doubts": ["The layer that we call full hides 12% of the face, not counting the face's own groups, and has an opening 12.2 Å wide. Molecules in another form might fill that."]}}}, "precursor_on_a_full_layer": {"W(110)": {"cell": "1.48 nm², with 161 atoms in the slab and its layer, 2×2 k-points and a cutoff of 540 eV", "whole_molecule": {"held_by": "no bond or hydrogen bond, going by distances", "shortest_distances_Å": {"its H to an inhibitor's O": 2.4}, "height_of_its_Hf_above_the_undisturbed_layer's_highest_heavy_atom_Å": 4.4, "bader_charge_of_the_bound_molecule_e": 0.0, "binding_energy_eV": {"r²SCAN+rVV10": -0.6, "rev-vdW-DF2": -0.51, "optB88-vdW": -0.77, "spread": "0.26 eV (43%)"}, "vibrations": "estimated", "desorption": {"log10_rate_constant_per_second": {"r²SCAN+rVV10": ["at once", "at once", "at once"], "rev-vdW-DF2": ["at once", "at once", "at once"], "optB88-vdW": [11.2, 12.7, "at once"]}}}, "fastest_reaction_by_r²SCAN+rVV10_at_250_C": {"equation": "Hf(NMe₂)₄ → C₈H₂₃HfN₄* + H*, by C–H scission", "doubts": ["Some of these results are doubtful; see the notes after them."], "sort": "scission of one of its C–H bonds", "lengths_at_its_top_Å": {"C–H, parting": 1.61}, "reaction_energy_eV": {"r²SCAN+rVV10": 0.89, "rev-vdW-DF2": 1.27, "optB88-vdW": 0.88, "spread": "0.39 eV (44%)"}, "vibrations": "estimated", "log10_prefactor_per_second_at_250_C": 9.1, "notes_on_the_results": {"doubts": ["The search moved inhibitors by up to 2.5 Å across the face, and the energies include that. No barrier to those moves was calculated, so the layer may block more than this shows."]}}}, "SiOCH": {"cell": "1.45 nm², with 114 atoms in the slab and its layer, 1×1 k-points and a cutoff of 540 eV", "whole_molecule": {"held_by": "no bond or hydrogen bond, going by distances", "shortest_distances_Å": {"its H to the face's C": 2.61}, "height_of_its_Hf_above_the_undisturbed_layer's_highest_heavy_atom_Å": 0.8, "bader_charge_of_the_bound_molecule_e": 0.02, "binding_energy_eV": {"r²SCAN+rVV10": -0.8, "rev-vdW-DF2": -0.71, "optB88-vdW": -1.09, "HSE06-D3(BJ)": -0.93, "ωB97M-V": -0.9, "spread": "0.38 eV (48%)"}, "vibrations": "estimated", "desorption": {"log10_prefactor_per_second_at_250_C": 19.1, "log10_rate_constant_per_second": {"r²SCAN+rVV10": [10.9, 12.5, "at once"], "rev-vdW-DF2": [11.9, "at once", "at once"], "optB88-vdW": [7.4, 9.7, 11.2], "HSE06-D3(BJ)": [9.3, 11.2, 12.5], "ωB97M-V": [9.8, 11.6, 12.8], "spread": [4.5, null, null]}}}, "other_reactions": [{"equation": "[C₂H₃O₂]* + Hf(NMe₂)₄ → NMe₂* + [C₂H₃O₂]Hf(NMe₂)₃, where the inhibitor's group is in square brackets", "doubts": ["Some of these results are doubtful; see the notes after them."], "r²SCAN+rVV10": {"reaction_energy_with_the_by_product_in_the_gas_eV": -0.85}, "notes_on_the_results": {"doubts": ["Its saddle wasn't followed down to the reactants and the products.", "At its path's end the by-product is still bonded to a five-fold atom, so that is only an intermediate, and a higher saddle may follow.", "Other bonds changed too, or an inhibitor was pushed up, and the energies include that."]}}]}}, "precursor_on_a_layer_with_one_molecule_missing": {"W(110)": {"cell": "1.48 nm², with 154 atoms in the slab and its layer, 2×2 k-points and a cutoff of 540 eV", "whole_molecule": {"held_by": "no bond or hydrogen bond, going by distances", "shortest_distances_Å": {"its H to an inhibitor's H": 2.16}, "height_of_its_Hf_above_the_undisturbed_layer's_highest_heavy_atom_Å": 4.2, "bader_charge_of_the_bound_molecule_e": 0.01, "binding_energy_eV": {"r²SCAN+rVV10": -0.54, "rev-vdW-DF2": -0.44, "optB88-vdW": -0.7, "spread": "0.26 eV (48%)"}, "vibrations": "estimated", "desorption": {"log10_rate_constant_per_second": {"r²SCAN+rVV10": ["at once", "at once", "at once"], "rev-vdW-DF2": ["at once", "at once", "at once"], "optB88-vdW": [12.0, "at once", "at once"]}}}, "fastest_reaction_by_r²SCAN+rVV10_at_250_C": {"equation": "Hf(NMe₂)₄ → C₈H₂₃HfN₄* + H*, by C–H scission", "doubts": ["Some of these results are doubtful; see the notes after them."], "sort": "scission of one of its C–H bonds", "lengths_at_its_top_Å": {"C–H, parting": 1.98}, "reaction_energy_eV": {"r²SCAN+rVV10": 0.87, "rev-vdW-DF2": 1.29, "optB88-vdW": 0.98, "spread": "0.42 eV (48%)"}, "vibrations": "estimated", "log10_prefactor_per_second_at_250_C": 10.9, "notes_on_the_results": {"doubts": ["By r²SCAN+rVV10 at 250 °C its H could return within a second, so its rate holds only if that H is carried off.", "Its product has a HfC₈H₂₃N₄ with no bond to the face or the layer. Whether that would stay wasn't calculated."]}}}, "SiOCH": "The cell holds one molecule, so this is the clean surface."}, "comparison": {"about": "These are calculated steps on ideal slabs, and no forecast of whether or where a film grows, even where the methods agree. A rule that we built on such steps called 22 of 50 published cases of selective deposition rightly (44%), where always saying “no selectivity” gets 25. What follows comes from the same states as the rates above. The precursor's uptake is how often an empty site gains it for at least a second. Where the bound molecule stays that long, every collision is assumed to count, less any that a calculated saddle before that state turns back. Otherwise it's the collisions times the chance of its likeliest reaction that leaves its central atom there. It has a range where a product can fall back or carry that atom off, or where the whole molecule, if it ignored its neighbours, would fill most sites but leaves within a second, as the further step that uses that state up takes a second or no time. Where r²SCAN+rVV10 has a by-product leave within that second, its calculated exit is the further step, and gives no range. By our own criterion the inhibitor stays where a lone molecule takes the layer's form within 100 s at 100 Pa, and then can't return to the gas within a second. A form that loses an H to a metal, or an acidic one to a bare metallic nitride's N or a metal's adsorbed O (whose hop to the metal is assumed), stays instead unless it's over 0.2 eV uphill in free energy, with that H adsorbed or gone as H₂ at 0.1 Pa, and always where we lack the H's energy. The layer is then taken to be complete, unless heat removes one of its molecules, or takes one over the top of a scission on a metal (other than a β hydrogen's), within a second, which may only thin it, and the precursor then has no rate. Nor has it where a form that wouldn't last crosses such a top, or loses one of two fragments other than H, sooner than it returns to the gas. Otherwise, where no form stays the surface is taken to be clean, though a few molecules may still break there, and where only another form does, whose layer wasn't calculated, the precursor has no rate. A layer is full by our own cut-off on what a further molecule gains, and a missing molecule's site is as it was before the inhibitor came. Further bonds, cross-links and reactions of a molecule's leftover ligands are left out, and only a few sorts of loss were searched. A form that has given off a by-product is assumed not to return, though on a hydroxylated oxide it might, by taking a neighbouring OH's proton.", "the_inhibitor's_fate": {"W(110)": {"note": "These leave out a possible way of decomposing, which wasn't searched.", "r²SCAN+rVV10": ["stays", "stays", "stays"], "rev-vdW-DF2": ["stays", "stays", "stays but may not fill its layer"], "optB88-vdW": ["stays", "stays", "stays"]}, "SiOCH": {"note": "These leave out its decomposition, which has no calculated rate.", "r²SCAN+rVV10": ["stays", "stays", "stays"], "rev-vdW-DF2": ["stays", "stays", "stays"], "optB88-vdW": ["stays", "stays", "stays"], "HSE06-D3(BJ)": ["stays", "stays", "stays"], "ωB97M-V": ["stays", "stays", "stays"]}}, "log10_of_the_precursor's_uptake_on_W(110)_over_that_on_SiOCH": {"without the inhibitor": {"r²SCAN+rVV10": [0.0, 0.0, 0.0], "rev-vdW-DF2": [0.0, 0.0, 0.0], "optB88-vdW": [0.0, 0.0, 0.0], "spread": [0.0, 0.0, 0.0]}}, "at_250_C": {"the inhibitor": "By r²SCAN+rVV10, on W(110) the inhibitor stays, and on SiOCH it stays. On W(110) the layer may decompose far sooner than calculated, by a scission that wasn't searched. On SiOCH the layer that we call full hides only 12% of the face, not counting any groups of the face's own. On SiOCH no rate is given for the layer's loss by heat or H₂O.", "without the inhibitor": "By r²SCAN+rVV10, on W(110) the precursor binds by 4.0 eV and stays, and is assumed to be taken up at every collision, which is an upper limit, as any barrier on its way in is left out. On SiOCH the precursor is taken up by reacting (O–H* + Hf(NMe₂)₄ → O–Hf(NMe₂)₃* + HNMe₂), at about 10^4 s⁻¹. On SiOCH DFT didn't search for a barrier on the way to that path's start, so the rate may be too high. Its calculated uptake is within tenfold on the two by all 3 methods. It's over 1 s⁻¹ on both by all 3 methods."}}, "run_times": {"about": "Measured hours of all the calculations that this pair draws on, most of which other records share. A card is a GPU.", "programs": ["dft", "dft", "PET-MAD-S 1.6.0", "simple-dftd3 1.7"], "r²SCAN+rVV10": {"core_hours": 1222.08, "card_hours": 0.02}, "rev-vdW-DF2": {"core_hours": 169.21}, "optB88-vdW": {"core_hours": 152.19}, "HSE06-D3(BJ)": {"core_hours": 0.38, "card_hours": 0.14}, "ωB97M-V": {"core_hours": 1.22, "card_hours": 0.3}, "searches, and other runs": {"core_hours": 683.76, "card_hours": 0.22}}}